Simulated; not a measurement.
{"formula": "Cs2PoBr6", "space_group": "Fm-3m", "property": "electronic permittivity and Born charges", "method": {"name": "HSE06 perturbation theory, with the ions held, on the structure from r²SCAN+rVV10", "program": "dft", "known_error": "In our tests of HSE06 on 19 crystals without moments, the electronic permittivity was typically 2% from the measured one, and at worst 35% too low, but no tested crystal had Po."}, "notes": ["The indices and the reflectance, at normal incidence, hold well below the gap and above the vibrations, and the polarisability is by Clausius and Mossotti's relation.", "Tensors have x along a and y in the plane of a and b, and a Born tensor is that of the atom at its site's listed position, with a row for each direction of the field.", "The structure's stability wasn't tested in HSE06.", "The values leave out spin–orbit coupling.", "The remaining notes are on the crystal's structure and ground state.", "Nearly all the compounds of Po from which the hull is built are copies of like elements' compounds, so a missing competing phase is likelier than usual.", "Without spin–orbit coupling, the gap in r²SCAN+rVV10 of a compound of Pb, Bi or Po can be far wider than the real one, as it is in PbTe and Bi₂Te₃.", "With spin–orbit coupling a gap in r²SCAN+rVV10 is usually too narrow, so it needn't be nearer the real one than the gap without."], "structure": {"cell": {"a": 10.953}, "sites": [["Cs", "8c", 0.25, 0.25, 0.25], ["Po", "4a", 0, 0, 0], ["Br", "24e", 0.2526, 0, 0]], "relaxed_in": "r²SCAN+rVV10", "starting_structure": "a calculated one from the Materials Cloud three-dimensional crystals database, as copied in the data set Massive Atomic Diversity"}, "values": {"electronic_permittivity": 3.75, "refractive_index": 1.94, "principal_refractive_indices": [1.935, 1.935, 1.935], "birefringence": 0.0, "reflectance_below_the_gap": 0.102, "electronic_polarisability_Å3_per_formula_unit": 37.5, "electronic_permittivity_tensor": [[3.75, 0, 0], [0, 3.75, 0], [0, 0, 3.75]], "born_charges_e": [{"site": "Cs", "mean": 1.34}, {"site": "Po", "mean": 4.43}, {"site": "Br", "mean": -1.18, "tensor": [[-2.35, 0, 0], [0, -0.6, 0], [0, 0, -0.6]]}]}, "ground_state": {"method": "r²SCAN+rVV10", "program": "dft", "energy_above_hull_meV_per_atom": 0, "magnetic_order": "none"}, "run_times": {"this_property": ["HSE06 single point (9 atoms, 2×2×2 k-mesh): 12 s on 16 vCPUs (Intel Xeon).", "HSE06 DFPT permittivity and Born charges with their ground state (9 atoms, 2×2×2 k-mesh, 2×2×2 k-mesh for the field's response in a reduced basis, 6×6×6 k-mesh for the sum of the electric susceptibility, 2×2×2 k-mesh for the exact exchange in that response): 4.5 min on 16 vCPUs (AMD EPYC).", "Together these used 75 vCPU-minutes."]}}